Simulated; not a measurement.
{"step": "CH3NCH* → CH3N* + CH*", "face": "D0₂₃-ZrAl₃(110)", "about": "Part of a network of reactions for the thermal atomic layer deposition of ZrAl3 on itself. The slab was cut from the crystal at rev-vdW-DF2's lattice (a = 4.007, c = 17.296 Å), and is 8.6 Å thick, with its lowest 57% of atoms held and Al outermost. In rev-vdW-DF2 it had the lowest surface energy of 26 endings of 5 low-index faces that aren't polar, each in its smallest cell, at chemical potentials midway between those of the film's equilibria with its two neighbouring solids. In rev-vdW-DF2's tests of this slab with Cl, CO and an adatom, a finer k-mesh than the energies' moved an energy of adsorption by up to 0.03 eV (1.9%), a wider cell (where the site was the same) by 0.01 eV (0.7%), and more held layers by 0.05 eV (3.6%), where the percentages are of those energies' mean size. The film is taken to be this form of the crystal, though it may grow in another, or be amorphous.", "method": "Plane-wave PAW DFT in our DFT code. rev-vdW-DF2 made the structures and vibrations, from starts that learned potentials proposed, and r²SCAN+rVV10, optB88-vdW and RPBE are single points on those structures. optB88-vdW is close kin to rev-vdW-DF2, so their agreement shows little, and RPBE has no dispersion, so it binds large fragments too weakly. A star marks what is adsorbed. Each fragment is alone in its cell on a clean face, where a film that grows is crowded and rough. Energies are electronic, with no zero-point energy unless they say so. The slab is Al66Zr18, with its lowest 48 atoms held, in a cell of 1.47 nm² by 25 Å, with a dipole correction. Its k-mesh is 2×2 shifted for structures and 3×3 shifted for energies, which are extrapolated from a Gaussian smearing of 0.2 eV. Each energy had a search for lower electronic states. rev-vdW-DF2's also tested for a magnet, and the other methods have spin only where it found one. Wavenumbers are with the slab held still, so by the reduced mass the stretch of a bond to one of its atoms is too low, by up to about half where that atom is much the lighter. Reactants and products are each at their lowest found, and apart, from runs that aren't among those timed here. Atoms count as bonded within 1.22 times the sum of their covalent radii plus 0.1 Å, and hollows of different stacking aren't told apart.", "search": "The learned potential PET-MAD began 18 scans and 40 guesses with the bonds half made, and refined the lowest, which it also tried at 24 other places. Another learned potential climbed from 32 copies of the lowest tops. DFT tried 1 of the lowest paths, and a lower one may exist. Moves between sites and conformers are taken to be faster than the step. One calculator jumped between all these structures, which is the likely cause of any warning on its trajectory's energy.", "known_errors": ["Against 15 barriers of small molecules on Ru, Rh, Ir and NiAl, derived from measurements (three are those of functionals that match molecular beams, one of them RPBE), the mean absolute error was 0.41 eV (46% of the mean size) in rev-vdW-DF2, 0.50 (55%) in r²SCAN+rVV10, 0.35 (39%) in optB88-vdW and 0.16 (18%) in RPBE. On average rev-vdW-DF2 put the 7 from the gas 0.56 eV (77%) too low, the 5 splittings on the surface 0.29 eV (31%) too low and the 3 recombinations 0.28 eV (22%) too high. In rev-vdW-DF2, 29 differences between them of over 0.2 eV (0.87 on average) were 58% off, and 86% had the right sign. So rev-vdW-DF2 missed our pass mark (0.2 eV and 25%, with differences under 50% off and 85% right in sign). RPBE met it. Trends between faces are barely tested. No measured case had a halogen, a precursor or a large ligand, or was on Mo or a silicide.", "A random 162 steps were searched again on PET-MAD alone, about three times as hard and from another seed. In rev-vdW-DF2 its top was over 0.1 eV lower (about 14% of a typical barrier) in 24, and that much higher in 11. Only 10 of the lower ones were converged saddles that lead to the products, and those were at most 0.5 eV lower.", "As a test of the program alone, VASP made r²SCAN+rVV10 single points on the same structures for 1099 steps of smaller fragments without spin. Its barriers differed from our DFT code's by a mean 0.004 eV (0.6% of their mean size), and by at most 0.03."], "outcome": "The top is a saddle that was converged on DFT's forces, with a negative curvature along its mode. DFT relaxations from its two sides gave the structures before and after it. Those could stop at 0.05 eV/Å, so either may be a shelf and no true minimum.", "top_above_the_reactants_eV": {"rev-vdW-DF2": 0.86, "r²SCAN+rVV10": 0.93, "optB88-vdW": 0.87, "RPBE": 1.26, "range": "0.40 eV, 41% of their mean size (0.07 eV without RPBE)"}, "reaction_energy_eV": {"rev-vdW-DF2": -0.7, "r²SCAN+rVV10": -0.85, "optB88-vdW": -0.78, "RPBE": -0.3, "range": "0.55 eV, 84% of their mean size (0.15 eV without RPBE)", "signs": "agree"}, "rates": {"about": "By transition-state theory, at kT/h over the highest in free energy of the top and the two sides, with no tunnelling, diffusion or count of equivalent paths. Where two fragments meet, a constant is per site, and is to be multiplied by both coverages. The adsorbate's atoms vibrate harmonically on a rigid slab, with imaginary modes and those under 50 cm⁻¹ raised to that, which understates the entropy of what is loosely bound.", "°C": [200, 300, 400], "forward": {"rev-vdW-DF2_zero_point_change_to_the_top_eV": -0.11, "rev-vdW-DF2_prefactor_over_the_top_at_300_°C_per_s": "2.1e+12", "log10_rate_constant_per_s": {"rev-vdW-DF2": [4.3, 5.7, 6.8], "r²SCAN+rVV10": [3.6, 5.2, 6.3], "optB88-vdW": [4.2, 5.7, 6.7], "RPBE": [0.0, 2.2, 3.8], "range": [4.3, 3.5, 3.0], "range_without_RPBE": [0.7, 0.5, 0.5]}}, "backward": {"rev-vdW-DF2_zero_point_change_to_the_top_eV": -0.02, "rev-vdW-DF2_prefactor_over_the_top_at_300_°C_per_s": "4.4e+12", "log10_rate_constant_per_s": {"rev-vdW-DF2": [-3.9, -1.0, 1.1], "r²SCAN+rVV10": [-6.1, -2.8, -0.5], "optB88-vdW": [-4.8, -1.7, 0.4], "RPBE": [-3.8, -0.9, 1.1], "range": [2.3, 1.9, 1.6], "range_without_RPBE": [2.2, 1.8, 1.6]}}}, "in_rev-vdW-DF2": {"apart": {"CH3NCH*": "C to 1 Al; N to 1 Al", "CH3N*": "N to 2 Al and 1 Zr", "CH*": "C to 2 Al and 2 Zr"}, "along_the_path": {"before": {"eV_against_the_top_on_the_structures_mesh": -0.51, "parting_C1–N3_Å": 1.51, "bonded": "C to 2 Al and 1 Zr; N to 2 Al and 1 Zr"}, "top": {"eV_against_the_top_on_the_structures_mesh": 0.0, "parting_C1–N3_Å": 2.07, "bonded": "C to 2 Al and 1 Zr; N to 2 Al and 1 Zr"}, "after": {"eV_against_the_top_on_the_structures_mesh": -0.57, "parting_C1–N3_Å": 2.77, "bonded": "C to 2 Al and 1 Zr; N to 2 Al and 1 Zr"}}, "at_the_top": {"bonds_to_the_slab_Å": {"C1–Al(s)": [2.07, 2.07], "C1–Zr(s)": [2.23], "N3–Al(s)": [1.97, 1.97], "N3–Zr(s)": [2.35]}, "own_bonds_Å": {"C1–H2": 1.1, "N3–C4": 1.47, "C4–H5": 1.1, "C4–H6": 1.1, "C4–H7": 1.1}, "bader_charge_e": -2.42, "bader_charges_e": {"C1": -1.25, "H2": 0.05, "N3": -1.54, "C4": 0.3, "H5": 0.0, "H6": 0.0, "H7": 0.0}, "work_function_eV": {"clean": 4.21, "with_it": 3.94}, "d_band_centre_of_the_bonded_atoms_when_clean_eV": 1.24, "largest_move_of_a_slab_atom_Å": 0.23, "wavenumbers_cm-1": "392i 157 166 179 307 321 353 431 507 693 842 1001 1071 1084 1381 1418 1428 2885 2946 2953 3003", "structure_Å": "C1 0.00 0.00 0.67; H2 -0.10 0.09 1.76; N3 1.48 -1.45 0.68; C4 1.93 -1.90 2.01; H5 1.77 -2.99 2.13; H6 3.01 -1.71 2.13; H7 1.39 -1.38 2.81; Zr(s) -0.60 0.59 -1.39; Al(s) 1.95 0.37 0.08; Al(s) -0.33 -1.96 0.08; Zr(s) 2.27 -2.23 -1.40"}}, "run_times": ["a search for a fragment's poses with the learned potential PET-MAD (91 atoms): 566 s on 16 vCPUs (AMD EPYC).", "a search for a step's saddles with the learned potential PET-MAD (91 atoms): 613 s on 16 vCPUs (AMD EPYC).", "rev-vdW-DF2 search for a saddle and its ends in our DFT code, with the learned potential PET-MAD choosing the steps (91 atoms): 397 s on 16 vCPUs (AMD EPYC).", "rev-vdW-DF2 relaxation of a slab in our DFT code (84 atoms): 34 s on 16 vCPUs (Intel Xeon).", "rev-vdW-DF2 single point on a slab in our DFT code, with a search for lower electronic states, 3 runs (84 to 91 atoms): 63 to 272 s each on 16 vCPUs (AMD EPYC, Intel Xeon).", "r²SCAN+rVV10 single point on a slab in our DFT code, with a search for lower electronic states, 2 runs (84 to 91 atoms): 99 to 103 s each on 16 vCPUs (AMD EPYC).", "optB88-vdW single point on a slab in our DFT code, with a search for lower electronic states, 2 runs (84 to 91 atoms): 56 to 66 s each on 16 vCPUs (AMD EPYC, Intel Xeon).", "RPBE single point on a slab in our DFT code, with a search for lower electronic states, 2 runs (84 to 91 atoms): 28 to 31 s each on 16 vCPUs (AMD EPYC).", "searches for saddles and their ends with a learned potential, and not DFT (91 atoms): 14 s on one shared H100.", "rev-vdW-DF2 force constants of an adsorbate by finite differences in our DFT code, 2 runs (91 atoms): 289 to 847 s each on 16 vCPUs (AMD EPYC, Intel Xeon)."]}